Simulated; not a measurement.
{"formula": "LaNb7O12", "space_group": "P2_1/c", "property": "Seebeck coefficient against doping and temperature", "of": {"carriers": "electrons"}, "method": {"name": "Boltzmann equation at a constant relaxation time, on HSE06's bands without spin–orbit coupling, as our own script fitted them to its levels and r²SCAN's", "program": "The DFT code and BoltzTraP2 26.3.1", "known_error": "In our tests on 16 doped crystals with gaps under 1 eV in r²SCAN, it missed 66 measured coefficients by 20 μV/K in the median, and nine in ten by under 70. Those tests were with spin–orbit coupling."}, "notes": ["BoltzTraP2 interpolated the bands from 58 k-points that symmetry leaves distinct, and misses further points near the edges by about 4 meV.", "Each mass is that of one parabolic band with as many electrons and the same conductivity or Seebeck coefficient. Those are of the electrons alone, and count the undoped crystal's own among them.", "The values without an axis are for grains of all orientations side by side. In so low a symmetry the axes are the conductivity's principal ones, which are found anew at each doping and temperature.", "While one sign of carrier conducts, the coefficient depends on how the relaxation time changes with energy, and not on its length. The second set of values has scattering in proportion to the density of states, which in doped crystals missed measurements by more, nearly always falling short, and sometimes had the wrong sign.", "The highest power factor is sought among the dopings of 10¹⁷ to 10²¹ per cm³ that give the coefficient the carriers' own sign, and leave the Fermi level within 0.5 eV of the gap.", "Doping only moves the Fermi level in the static crystal's bands, which is crude at 10²¹ per cm³. Phonon drag and polarons are left out, and whether the crystal can be so doped or so heated isn't calculated."], "caution": "Some of these results are doubtful; see the notes after them.", "structure": {"cell": {"a": 10.797, "b": 9.226, "c": 10.341, "beta": 104.35}, "sites": [["La", "4e", 0.3335, 0.017, 0.0508], ["Nb", "4e", -0.0001, 0.1146, 0.8398], ["Nb", "4e", 0.1489, 0.6273, 0.9613], ["Nb", "4e", 0.1553, 0.1254, 0.6176], ["Nb", "4e", 0.2799, 0.1159, 0.4075], ["Nb", "4e", 0.2824, 0.6235, 0.2324], ["Nb", "4e", 0.4118, 0.6343, 0.0319], ["Nb", "4e", 0.419, 0.1192, 0.6846], ["O", "2a", 0, 0, 0], ["O", "2c", 0, 0, 0.5], ["O", "4e", 0.0043, 0.2323, 0.6839], ["O", "4e", 0.1363, 0.741, 0.621], ["O", "4e", 0.1388, 0.5056, 0.7839], ["O", "4e", 0.1508, 0.0089, 0.7937], ["O", "4e", 0.1508, 0.236, 0.9541], ["O", "4e", 0.2809, 0.7291, 0.4208], ["O", "4e", 0.2912, 0.2313, 0.2206], ["O", "4e", 0.4139, 0.7304, 0.6873], ["O", "4e", 0.4238, 0.2491, 0.0186], ["O", "4e", 0.4292, 0.502, 0.3562], ["O", "4e", 0.4309, 0.5007, 0.8621]], "relaxed_in": "r²SCAN", "starting_structure": "a calculated one from the Materials Project"}, "values": {"net_doping_per_cm3": [1e+18, 1e+19, 1e+20, 1e+21], "seebeck_coefficient_microvolt_per_K": {"300 K": [-614, -416, -220, -43], "600 K": [-675, -476, -278, -85], "900 K": [-605, -512, -316, -122]}, "seebeck_coefficient_with_scattering_by_density_of_states_microvolt_per_K": {"300 K": [-575, -377, -183, -15], "600 K": [-641, -443, -245, -53], "900 K": [-566, -480, -284, -89]}, "seebeck_coefficient_by_axis_microvolt_per_K": {"best conducting": {"300 K": [-592, -393, -196, -59], "600 K": [-660, -462, -265, -96], "900 K": [-597, -516, -321, -142]}, "second": {"300 K": [-639, -441, -246, -43], "600 K": [-692, -494, -295, -90], "900 K": [-608, -518, -320, -117]}, "third": {"300 K": [-641, -442, -242, -15], "600 K": [-678, -479, -277, -50], "900 K": [-615, -495, -295, -80]}}, "conductivity_over_relaxation_time_1e18_per_ohm_m_s": {"300 K": [0.01, 0.1, 1.0, 6.5], "600 K": [0.0073, 0.073, 0.71, 5.0], "900 K": [0.0061, 0.052, 0.51, 3.9]}, "conductivity_over_relaxation_time_by_axis_1e18_per_ohm_m_s": {"best conducting": {"300 K": [0.016, 0.16, 1.5, 7.9], "600 K": [0.0098, 0.097, 0.93, 6.2], "900 K": [0.0079, 0.068, 0.66, 5.1]}, "second": {"300 K": [0.0087, 0.087, 0.88, 7.6], "600 K": [0.0074, 0.074, 0.73, 5.8], "900 K": [0.0065, 0.056, 0.55, 4.4]}, "third": {"300 K": [0.006, 0.06, 0.61, 4.0], "600 K": [0.0048, 0.048, 0.47, 2.9], "900 K": [0.0038, 0.033, 0.32, 2.1]}}, "undoped_seebeck_coefficient_microvolt_per_K": {"600 K": -77, "900 K": -83}, "undoped_seebeck_coefficient_with_scattering_by_density_of_states_microvolt_per_K": {"600 K": 44, "900 K": -40}, "undoped_seebeck_coefficient_by_axis_microvolt_per_K": {"best conducting": {"600 K": 20, "900 K": -26}, "second": {"600 K": -50, "900 K": -77}, "third": {"600 K": -374, "900 K": -241}}, "undoped_conductivity_over_relaxation_time_1e18_per_ohm_m_s": {"600 K": 4.3e-05, "900 K": 0.0029}, "undoped_conductivity_over_relaxation_time_by_axis_1e18_per_ohm_m_s": {"best conducting": {"600 K": 6.1e-05, "900 K": 0.004}, "second": {"600 K": 4.5e-05, "900 K": 0.0032}, "third": {"600 K": 2.4e-05, "900 K": 0.0016}}, "undoped_carriers_of_each_sign_per_cm3": {"600 K": 3100000000000000.0, "900 K": 3.1e+17}, "fermi_level_above_the_conduction_band_bottom_eV": {"300 K": [-0.13, -0.07, 0.0, 0.11], "600 K": [-0.31, -0.19, -0.07, 0.09], "900 K": [-0.51, -0.34, -0.15, 0.05]}, "conductivity_mass_in_electron_masses": {"300 K": [2.7, 2.7, 2.8, 4.3], "600 K": [3.8, 3.9, 4.0, 5.7], "900 K": [5.4, 5.4, 5.5, 7.3]}, "seebeck_mass_in_electron_masses": {"300 K": [2.6, 2.5, 2.5, 1.5], "600 K": [2.0, 2.0, 2.0, 1.5], "900 K": [1.8, 1.8, 1.8, 1.5]}, "highest_power_factor_over_relaxation_time_1e10_W_per_m_K2_s": {"300 K": 5.2, "600 K": 6.7, "900 K": 7.2}, "doping_at_that_power_factor_per_cm3": {"300 K": 2e+20, "600 K": 3e+20, "900 K": 4e+20}, "seebeck_coefficient_at_that_power_factor_microvolt_per_K": {"300 K": -175, "600 K": -190, "900 K": -194}, "gap_of_these_bands_eV": 1.21}, "ground_state": {"method": "r²SCAN", "program": "dft", "energy_above_hull_meV_per_atom": 0, "magnetic_order": "none"}, "notes_on_the_results": {"notes": ["The bands are r²SCAN's, corrected by a fit to HSE06's own levels at 34 k-points. Near the edges the fit misses a point that is left out of it by about 8 meV, on average.", "The bands have a gap of 1.21 eV, against a gap of 0.61 eV in r²SCAN. HSE06 places f bands only roughly, so these results would be unreliable if the narrow f bands of La lay near a band edge, which this calculation doesn't tell.", "Within 0.3 eV of their bottom, the conduction bands have minima at Γ (one valley) and at the zone-boundary point k = (0.5, 0, 0) (one valley, 0.23 eV higher). Here k is in the reciprocal axes of the conventional cell. Near the valence band's top the fit misses one of HSE06's own levels by 26 meV. Valleys with a barrier of under 15 meV between them count as one.", "These bands leave out spin–orbit coupling, which in so large a cell could need more than the 108 GiB of memory that we gave a run. It would change the coefficient wherever it splits or moves a band's edge. In the DFT code's r²SCAN, the bands have a gap of 0.61 eV with it, and a gap of 0.61 eV without.", "The undoped crystal's own electrons and holes change the coefficient by 10 μV/K or more up to 10¹⁸ per cm³ at 900 K, and the second set's often at heavier doping and lower temperature too. Those values hang on the gap, and on giving electrons and holes the same relaxation time.", "The undoped values hang on the gap, and the coefficient above all on the assumption that electrons and holes have the same relaxation time. At 600 K the two sets disagree even in its sign, so the bands alone don't settle it. At 600 K they hold only for a perfect crystal, since a real one's defects can outnumber so few carriers. At 600 K the coefficient can be tens of μV/K off, since the sums count no state over 18 kT from the Fermi level. At 300 K the gap is too wide for the sums to give them.", "The remaining notes are on the crystal's structure and ground state.", "At its size, the gap in r²SCAN is typically 20 to 40% too narrow, by our tests, and can be under half the real one."]}, "run_times": {"this_property": ["r²SCAN single point with band energies, 5 runs (80 atoms, 24 k-points): from 28 s (bands at 4 k-points) to 72 s (bands at 15 k-points) on 16 vCPUs, summing to 4.2 min.", "Gaussian-process model of a hybrid's correction to the bands, 3 runs: 2 s each on 4 vCPUs (AMD EPYC), summing to 6 s.", "HSE06 single point with band energies, 5 runs (80 atoms, 6 k-points, bands at 6 k-points, light settings): 47 s to 1.7 min each on 32 vCPUs, summing to 5.6 min.", "BoltzTraP2, band interpolation and Boltzmann transport (80 atoms, 34 bands, 58 irreducible k-points): 5 s on 4 vCPUs (AMD EPYC).", "BoltzTraP2, band interpolation and search for valleys (80 atoms, 34 bands, 58 irreducible k-points): 3 s on 4 vCPUs (AMD EPYC).", "Together these used 4.1 vCPU-hours."]}}